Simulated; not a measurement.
{"material": "amorphous Pr₀.₈Hf₀.₂O₁.₆ on 4H-SiC", "family": "amorphous insulators on GaN and silicon carbide", "design": {"channel": "4H-SiC", "host": "Pr", "guest": "Hf", "share": 0.2, "nitrogen": 0}, "what": "one periodic stack of amorphous Pr₀.₈Hf₀.₂O₁.₆ and 4H-SiC(0001), with two interfaces", "formula": "Hf7Pr28C120H24O68Si120", "method": "Quenched from the melt with the learned potential PET-MAD, and partly relaxed in r²SCAN (our DFT code) with the channel's inner planes held. The barriers use this stack's line-up, HSE06 edges for the channel, and dielectric-dependent PBE0 edges for the vibrating glass. The channel is two mirrored halves, whose backs are capped with hydrogen and face each other across a gap.", "check_against_measurements": {"summary": "Barriers for holes were compared with 18 photoemission values from three groups, mostly of simple oxides on GaN. A change of insulator within one group's values was 0.63 eV off, against 1.03 eV for predicting no change, but among the metal oxides alone it was hardly better than predicting no change. Barriers for electrons failed the same check (1.6 eV off, no better than no change), and oxynitrides, the interface's own dipole and the other properties are unchecked.", "properties": {"barrier for holes": {"bar": "missed, with an error in a change of 0.63 eV, where 0.5 was allowed and predicting no change gives 1.03", "least_change_taken_as_resolved": "0.65 eV"}}, "failed": {"barrier for electrons": "an error in a change of 1.63 eV, against a bar of 0.50 and 1.60 for predicting no change"}}, "known_limit": "Against 12 measured cases on GaN and SiC, ten of this method's conduction edges were within about 0.8 eV, as often high as low. MgO's was about 3 eV too low, and that of an oxide of Al and Ti 1.5 eV too high. So a change in the barrier for electrons between insulators was no better than predicting none. Where our DFT code holds a lanthanide's 4f shell in the core, it uses pslibrary's PAW files with an added f projector. That projector was set by agreement with VASP, so a repeat in VASP isn't wholly independent.", "caveats": ["The learned potential treated Pr as La. DFT has Pr with its 4f shell in the core, so the edges leave out any 4f levels.", "By our own rule, a cell is partly crystallised if its cations' strongest Bragg peak is over half a perfect crystal's. Glassy ones have 0.15 to 0.4 of it, and some lie between.", "The hybrid's gaps of these glasses can miss those of real films by about 2 eV either way. Silica's is 9.9 eV against a measured 8.9 (Afanas'ev and Stesmans, 2000), and MgO's barriers on GaN are 2.3 eV for holes and 0.1 for electrons, against a measured 1.2 and 2.8 (Supardan and colleagues, 2019)."], "caution": "Some of these results are doubtful; see the notes after them.", "quench_ps": 13.8, "partly_crystallised": false, "strongest_bragg_peak_of_the_cations": 0.326, "barriers_ev": {"electrons": -0.358, "holes": 2.462}, "r2scan_gap_at_one_k_point_ev": 1.659, "largest_force_left_ev_angstrom": 0.093, "structure_from_learned_potential": {"lattice_angstrom": [[9.228, 5.328, 0.0], [-9.228, 5.328, 0.0], [0.0, 0.0, 46.244]], "sites_fractional": [["Si", 0.0023, 0.5011, 0.5951], ["Si", 0.1682, 0.834, 0.5931], ["Si", 0.0092, 0.0059, 0.5912], ["Si", 0.1744, 0.3336, 0.5937], ["Si", 0.3362, 0.6682, 0.594], ["Si", 0.3374, 0.1664, 0.5917], ["Si", 0.5058, 0.5051, 0.5939], ["Si", 0.6699, 0.8349, 0.5929], ["Si", 0.4975, 0.9967, 0.5928], ["Si", 0.6717, 0.3374, 0.5944], ["Si", 0.8376, 0.6748, 0.5933], ["Si", 0.8362, 0.1674, 0.5847], ["C", 0.1682, 0.6653, 0.5801], ["C", 0.3348, 0.9986, 0.5783], ["C", 0.173, 0.1709, 0.5779], ["C", 0.3371, 0.5026, 0.5799], ["C", 0.5023, 0.8334, 0.5793], ["C", 0.5058, 0.3372, 0.5798], ["C", 0.6698, 0.67, 0.5789], ["C", 0.8363, 0.0005, 0.5786], ["C", 0.6673, 0.167, 0.5799], ["C", 0.8375, 0.5036, 0.5804], ["C", 0.0042, 0.8366, 0.5786], ["C", 0.0046, 0.3352, 0.5801], ["Si", 0.1667, 0.6664, 0.5388], ["Si", 0.3329, 0.9991, 0.538], ["Si", 0.1684, 0.1677, 0.5378], ["Si", 0.3343, 0.5006, 0.5388], ["Si", 0.4995, 0.8324, 0.5384], ["Si", 0.5014, 0.3348, 0.5387], ["Si", 0.6666, 0.6666, 0.5384], ["Si", 0.8334, 0.9991, 0.5372], ["Si", 0.6657, 0.1668, 0.5377], ["Si", 0.834, 0.5012, 0.539], ["Si", 0.001, 0.8336, 0.5381], ["Si", 0.0017, 0.3347, 0.5379], ["C", 0.1667, 0.5, 0.5247], ["C", 0.3333, 0.8333, 0.5247], ["C", 0.1667, 1.0, 0.5247], ["C", 0.3333, 0.3333, 0.5247], ["C", 0.5, 0.6667, 0.5247], ["C", 0.5, 0.1667, 0.5247], ["C", 0.6667, 0.5, 0.5247], ["C", 0.8333, 0.8333, 0.5247], ["C", 0.6667, 1.0, 0.5247], ["C", 0.8333, 0.3333, 0.5247], ["C", 0.0, 0.6667, 0.5247], ["C", 0.0, 0.1667, 0.5247], ["Si", 0.1667, 0.5, 0.4837], ["Si", 0.3333, 0.8333, 0.4837], ["Si", 0.1667, 1.0, 0.4837], ["Si", 0.3333, 0.3333, 0.4837], ["Si", 0.5, 0.6667, 0.4837], ["Si", 0.5, 0.1667, 0.4837], ["Si", 0.6667, 0.5, 0.4837], ["Si", 0.8333, 0.8333, 0.4837], ["Si", 0.6667, 1.0, 0.4837], ["Si", 0.8333, 0.3333, 0.4837], ["Si", 0.0, 0.6667, 0.4837], ["Si", 0.0, 0.1667, 0.4837], ["C", 0.1667, 0.6667, 0.4701], ["C", 0.3333, 0.0, 0.4701], ["C", 0.1667, 0.1667, 0.4701], ["C", 0.3333, 0.5, 0.4701], ["C", 0.5, 0.8333, 0.4701], ["C", 0.5, 0.3333, 0.4701], ["C", 0.6667, 0.6667, 0.4701], ["C", 0.8333, 0.0, 0.4701], ["C", 0.6667, 0.1667, 0.4701], ["C", 0.8333, 0.5, 0.4701], ["C", 0.0, 0.8333, 0.4701], ["C", 0.0, 0.3333, 0.4701], ["Si", 0.1667, 0.6667, 0.4292], ["Si", 0.3333, 0.0, 0.4292], ["Si", 0.1667, 0.1667, 0.4292], ["Si", 0.3333, 0.5, 0.4292], ["Si", 0.5, 0.8333, 0.4292], ["Si", 0.5, 0.3333, 0.4292], ["Si", 0.6667, 0.6667, 0.4292], ["Si", 0.8333, 0.0, 0.4292], ["Si", 0.6667, 0.1667, 0.4292], ["Si", 0.8333, 0.5, 0.4292], ["Si", 0.0, 0.8333, 0.4292], ["Si", 0.0, 0.3333, 0.4292], ["C", 1.0, 0.5, 0.4158], ["C", 0.1667, 0.8333, 0.4158], ["C", 0.0, 0.0, 0.4158], ["C", 0.1667, 0.3333, 0.4158], ["C", 0.3333, 0.6667, 0.4158], ["C", 0.3333, 0.1667, 0.4158], ["C", 0.5, 0.5, 0.4158], ["C", 0.6667, 0.8333, 0.4158], ["C", 0.5, 1.0, 0.4158], ["C", 0.6667, 0.3333, 0.4158], ["C", 0.8333, 0.6667, 0.4158], ["C", 0.8333, 0.1667, 0.4158], ["Si", 1.0, 0.5, 0.3748], ["Si", 0.1667, 0.8333, 0.3748], ["Si", 0.0, 0.0, 0.3748], ["Si", 0.1667, 0.3333, 0.3748], ["Si", 0.3333, 0.6667, 0.3748], ["Si", 0.3333, 0.1667, 0.3748], ["Si", 0.5, 0.5, 0.3748], ["Si", 0.6667, 0.8333, 0.3748], ["Si", 0.5, 1.0, 0.3748], ["Si", 0.6667, 0.3333, 0.3748], ["Si", 0.8333, 0.6667, 0.3748], ["Si", 0.8333, 0.1667, 0.3748], ["C", 0.1667, 0.6667, 0.3612], ["C", 0.3333, 0.0, 0.3612], ["C", 0.1667, 0.1667, 0.3612], ["C", 0.3333, 0.5, 0.3612], ["C", 0.5, 0.8333, 0.3612], ["C", 0.5, 0.3333, 0.3612], ["C", 0.6667, 0.6667, 0.3612], ["C", 0.8333, 0.0, 0.3612], ["C", 0.6667, 0.1667, 0.3612], ["C", 0.8333, 0.5, 0.3612], ["C", 0.0, 0.8333, 0.3612], ["C", 0.0, 0.3333, 0.3612], ["H", 0.1667, 0.6667, 0.338], ["H", 0.3333, 0.0, 0.338], ["H", 0.1667, 0.1667, 0.338], ["H", 0.3333, 0.5, 0.338], ["H", 0.5, 0.8333, 0.338], ["H", 0.5, 0.3333, 0.338], ["H", 0.6667, 0.6667, 0.338], ["H", 0.8333, 0.0, 0.338], ["H", 0.6667, 0.1667, 0.338], ["H", 0.8333, 0.5, 0.338], ["H", 0.0, 0.8333, 0.338], ["H", 0.0, 0.3333, 0.338], ["Si", 0.0001, 0.4958, 0.9994], ["Si", 0.169, 0.8376, 0.9982], ["Si", 0.0036, 0.0012, 0.9994], ["Si", 0.1628, 0.3253, 0.0018], ["Si", 0.3319, 0.6687, 0.0012], ["Si", 0.338, 0.1719, 0.0009], ["Si", 0.4928, 0.5016, 0.9996], ["Si", 0.6635, 0.8348, 0.9997], ["Si", 0.5025, 0.0055, 0.9988], ["Si", 0.6643, 0.3407, 0.0003], ["Si", 0.8316, 0.6695, 0.9975], ["Si", 0.8367, 0.1646, 0.9997], ["C", 0.1641, 0.6678, 0.0128], ["C", 0.3353, 0.002, 0.0129], ["C", 0.1679, 0.1634, 0.0147], ["C", 0.3282, 0.4995, 0.0141], ["C", 0.4994, 0.837, 0.0135], ["C", 0.4999, 0.3391, 0.0144], ["C", 0.6647, 0.6673, 0.0123], ["C", 0.8342, 0.9982, 0.0132], ["C", 0.6693, 0.1715, 0.0123], ["C", 0.8353, 0.5042, 0.0123], ["C", 0.9997, 0.8328, 0.0123], ["C", 0.9988, 0.3313, 0.0142], ["Si", 0.1658, 0.667, 0.0541], ["Si", 0.3335, 0.9999, 0.0541], ["Si", 0.1666, 0.1656, 0.0549], ["Si", 0.3326, 0.4999, 0.0547], ["Si", 0.5001, 0.8344, 0.0544], ["Si", 0.5, 0.3345, 0.0548], ["Si", 0.6667, 0.6667, 0.0538], ["Si", 0.8336, 0.9996, 0.0542], ["Si", 0.6671, 0.1675, 0.0539], ["Si", 0.834, 0.5013, 0.0539], ["Si", 0.9998, 0.8329, 0.0537], ["Si", 0.9995, 0.333, 0.0547], ["C", 0.1667, 0.5, 0.0679], ["C", 0.3333, 0.8333, 0.0679], ["C", 0.1667, 1.0, 0.0679], ["C", 0.3333, 0.3333, 0.0679], ["C", 0.5, 0.6667, 0.0679], ["C", 0.5, 0.1667, 0.0679], ["C", 0.6667, 0.5, 0.0679], ["C", 0.8333, 0.8333, 0.0679], ["C", 0.6667, 1.0, 0.0679], ["C", 0.8333, 0.3333, 0.0679], ["C", 0.0, 0.6667, 0.0679], ["C", 0.0, 0.1667, 0.0679], ["Si", 0.1667, 0.5, 0.1089], ["Si", 0.3333, 0.8333, 0.1089], ["Si", 0.1667, 1.0, 0.1089], ["Si", 0.3333, 0.3333, 0.1089], ["Si", 0.5, 0.6667, 0.1089], ["Si", 0.5, 0.1667, 0.1089], ["Si", 0.6667, 0.5, 0.1089], ["Si", 0.8333, 0.8333, 0.1089], ["Si", 0.6667, 1.0, 0.1089], ["Si", 0.8333, 0.3333, 0.1089], ["Si", 0.0, 0.6667, 0.1089], ["Si", 0.0, 0.1667, 0.1089], ["C", 0.1667, 0.6667, 0.1225], ["C", 0.3333, 0.0, 0.1225], ["C", 0.1667, 0.1667, 0.1225], ["C", 0.3333, 0.5, 0.1225], ["C", 0.5, 0.8333, 0.1225], ["C", 0.5, 0.3333, 0.1225], ["C", 0.6667, 0.6667, 0.1225], ["C", 0.8333, 0.0, 0.1225], ["C", 0.6667, 0.1667, 0.1225], ["C", 0.8333, 0.5, 0.1225], ["C", 0.0, 0.8333, 0.1225], ["C", 0.0, 0.3333, 0.1225], ["Si", 0.1667, 0.6667, 0.1634], ["Si", 0.3333, 0.0, 0.1634], ["Si", 0.1667, 0.1667, 0.1634], ["Si", 0.3333, 0.5, 0.1634], ["Si", 0.5, 0.8333, 0.1634], ["Si", 0.5, 0.3333, 0.1634], ["Si", 0.6667, 0.6667, 0.1634], ["Si", 0.8333, 0.0, 0.1634], ["Si", 0.6667, 0.1667, 0.1634], ["Si", 0.8333, 0.5, 0.1634], ["Si", 0.0, 0.8333, 0.1634], ["Si", 0.0, 0.3333, 0.1634], ["C", 1.0, 0.5, 0.1768], ["C", 0.1667, 0.8333, 0.1768], ["C", 0.0, 0.0, 0.1768], ["C", 0.1667, 0.3333, 0.1768], ["C", 0.3333, 0.6667, 0.1768], ["C", 0.3333, 0.1667, 0.1768], ["C", 0.5, 0.5, 0.1768], ["C", 0.6667, 0.8333, 0.1768], ["C", 0.5, 1.0, 0.1768], ["C", 0.6667, 0.3333, 0.1768], ["C", 0.8333, 0.6667, 0.1768], ["C", 0.8333, 0.1667, 0.1768], ["Si", 1.0, 0.5, 0.2178], ["Si", 0.1667, 0.8333, 0.2178], ["Si", 0.0, 0.0, 0.2178], ["Si", 0.1667, 0.3333, 0.2178], ["Si", 0.3333, 0.6667, 0.2178], ["Si", 0.3333, 0.1667, 0.2178], ["Si", 0.5, 0.5, 0.2178], ["Si", 0.6667, 0.8333, 0.2178], ["Si", 0.5, 1.0, 0.2178], ["Si", 0.6667, 0.3333, 0.2178], ["Si", 0.8333, 0.6667, 0.2178], ["Si", 0.8333, 0.1667, 0.2178], ["C", 0.1667, 0.6667, 0.2314], ["C", 0.3333, 0.0, 0.2314], ["C", 0.1667, 0.1667, 0.2314], ["C", 0.3333, 0.5, 0.2314], ["C", 0.5, 0.8333, 0.2314], ["C", 0.5, 0.3333, 0.2314], ["C", 0.6667, 0.6667, 0.2314], ["C", 0.8333, 0.0, 0.2314], ["C", 0.6667, 0.1667, 0.2314], ["C", 0.8333, 0.5, 0.2314], ["C", 0.0, 0.8333, 0.2314], ["C", 0.0, 0.3333, 0.2314], ["H", 0.1667, 0.6667, 0.2546], ["H", 0.3333, 0.0, 0.2546], ["H", 0.1667, 0.1667, 0.2546], ["H", 0.3333, 0.5, 0.2546], ["H", 0.5, 0.8333, 0.2546], ["H", 0.5, 0.3333, 0.2546], ["H", 0.6667, 0.6667, 0.2546], ["H", 0.8333, 0.0, 0.2546], ["H", 0.6667, 0.1667, 0.2546], ["H", 0.8333, 0.5, 0.2546], ["H", 0.0, 0.8333, 0.2546], ["H", 0.0, 0.3333, 0.2546], ["O", 0.2169, 0.6407, 0.8031], ["O", 0.0122, 0.0009, 0.9636], ["Pr", 0.389, 0.3016, 0.7921], ["O", 0.4686, 0.7582, 0.8517], ["Hf", 0.623, 0.7169, 0.864], ["O", 0.0263, 0.8525, 0.9075], ["O", 0.6666, 0.7369, 0.6904], ["O", 0.816, 0.8962, 0.8748], ["O", 0.6784, 0.8411, 0.6282], ["O", 0.6557, 0.3553, 0.9651], ["O", 0.7109, 0.7719, 0.821], ["O", 0.2279, 0.8469, 0.8432], ["O", 0.8077, 0.0901, 0.6809], ["O", 0.3767, 0.5141, 0.6788], ["O", 0.908, 0.4315, 0.7026], ["Pr", 0.3657, 0.9411, 0.7291], ["Pr", 0.8592, 0.5552, 0.6628], ["O", 0.1507, 0.298, 0.9671], ["O", 0.3356, 0.386, 0.9049], ["Pr", 0.0918, 0.5407, 0.7349], ["O", 0.1952, 0.0149, 0.7352], ["Pr", 0.0844, 0.372, 0.8035], ["Pr", 0.6328, 0.1453, 0.6654], ["O", 0.9362, 0.9842, 0.7342], ["O", 0.0347, 0.8638, 0.8017], ["Pr", 0.4748, 0.8341, 0.9305], ["O", 0.4158, 0.2074, 0.837], ["O", 0.3455, 0.6798, 0.6302], ["O", 0.9097, 0.3683, 0.7704], ["Pr", 0.8589, 0.1389, 0.8647], ["Pr", 0.4631, 0.5548, 0.7269], ["Pr", 0.6886, 0.9418, 0.7197], ["Pr", 0.921, 0.9534, 0.6668], ["Pr", 0.2171, 0.0754, 0.9299], ["Pr", 0.7234, 0.2269, 0.937], ["O", 0.6921, 0.9552, 0.7727], ["O", 0.8935, 0.1457, 0.8161], ["O", 0.43, 0.7451, 0.743], ["O", 0.1738, 0.8464, 0.9625], ["O", 0.6537, 0.837, 0.9642], ["O", 0.2321, 0.6754, 0.9062], ["O", 0.3908, 0.3069, 0.7368], ["Pr", 0.9138, 0.9871, 0.7873], ["O", 0.4991, 0.852, 0.6774], ["O", 0.1423, 0.1266, 0.8726], ["Pr", 0.6992, 0.3723, 0.7316], ["O", 0.7961, 0.4502, 0.9079], ["O", 0.0129, 0.0218, 0.6253], ["O", 0.3395, 0.1603, 0.6261], ["Pr", 0.7484, 0.4158, 0.8604], ["O", 0.9013, 0.627, 0.8412], ["Hf", 0.2006, 0.8207, 0.798], ["Pr", 0.2099, 0.62, 0.8583], ["O", 0.6322, 0.3563, 0.7856], ["O", 0.1282, 0.7607, 0.755], ["O", 0.0026, 0.4821, 0.9637], ["Pr", 0.6881, 0.1649, 0.7897], ["O", 0.843, 0.156, 0.9644], ["O", 0.1703, 0.8269, 0.6282], ["O", 0.4457, 0.2055, 0.8961], ["O", 0.9753, 0.7817, 0.6924], ["O", 0.5789, 0.5075, 0.8633], ["Pr", 0.4928, 0.7521, 0.794], ["O", 0.1448, 0.1897, 0.6875], ["O", 0.8278, 0.6758, 0.9611], ["O", 0.6769, 0.173, 0.8416], ["O", 0.4917, 0.9909, 0.6278], ["O", 0.6451, 0.0471, 0.8989], ["O", 0.1918, 0.6771, 0.6866], ["Pr", 0.2287, 0.468, 0.9367], ["O", 0.0014, 0.4886, 0.6305], ["O", 0.4008, 0.9616, 0.7871], ["O", 0.5112, 0.5202, 0.6293], ["Hf", 0.3112, 0.8343, 0.658], ["O", 0.4708, 0.5021, 0.9645], ["Pr", 0.8273, 0.8722, 0.9311], ["Hf", 0.9951, 0.8262, 0.7326], ["O", 0.8132, 0.6523, 0.7488], ["O", 0.2871, 0.3921, 0.8328], ["Hf", 0.5292, 0.6958, 0.6571], ["Pr", 0.3864, 0.2942, 0.6638], ["Pr", 0.5707, 0.4573, 0.9267], ["O", 0.6224, 0.3709, 0.6863], ["O", 0.5137, 0.0154, 0.9629], ["Pr", 0.0143, 0.6537, 0.9315], ["O", 0.3318, 0.672, 0.9657], ["O", 0.134, 0.2072, 0.7759], ["O", 0.353, 0.1857, 0.9659], ["O", 0.8417, 0.692, 0.6281], ["Hf", 0.1717, 0.1949, 0.7304], ["Pr", 0.0195, 0.8758, 0.8572], ["Pr", 0.4578, 0.0426, 0.8631], ["O", 0.5936, 0.7015, 0.9083], ["Hf", 0.3392, 0.2995, 0.8658], ["O", 0.5097, 0.5517, 0.7799], ["Pr", 0.7609, 0.6069, 0.7972], ["Pr", 0.1254, 0.4193, 0.6684], ["O", 0.1797, 0.3358, 0.6286], ["O", 0.1972, 0.4047, 0.7284], ["O", 0.6811, 0.3313, 0.6295], ["O", 0.9951, 0.3912, 0.8547], ["O", 0.6125, 0.1221, 0.7313], ["O", 0.3775, 0.02, 0.6809]]}, "structure_after_r2scan": {"lattice_angstrom": [[9.228, 5.328, 0.0], [-9.228, 5.328, 0.0], [0.0, 0.0, 46.244]], "sites_fractional": [["Si", 0.9999, 0.4992, 0.5958], ["Si", 0.1653, 0.8329, 0.5929], ["Si", 0.0074, 0.0054, 0.5917], ["Si", 0.1717, 0.3315, 0.5942], ["Si", 0.3334, 0.6672, 0.5938], ["Si", 0.3353, 0.1644, 0.5918], ["Si", 0.5028, 0.5024, 0.5943], ["Si", 0.6666, 0.8323, 0.5933], ["Si", 0.4949, 0.9949, 0.5929], ["Si", 0.6696, 0.3345, 0.5946], ["Si", 0.8355, 0.6743, 0.5939], ["Si", 0.8341, 0.1658, 0.5851], ["C", 0.1656, 0.664, 0.5803], ["C", 0.3328, 0.9972, 0.5783], ["C", 0.1712, 0.1697, 0.5781], ["C", 0.3348, 0.5011, 0.5803], ["C", 0.5005, 0.8321, 0.5795], ["C", 0.504, 0.3356, 0.5801], ["C", 0.6674, 0.6679, 0.5794], ["C", 0.8336, 0.9985, 0.579], ["C", 0.6652, 0.1652, 0.5799], ["C", 0.8356, 0.5026, 0.5811], ["C", 0.0016, 0.8357, 0.5789], ["C", 0.0026, 0.3341, 0.5804], ["Si", 0.1661, 0.666, 0.539], ["Si", 0.3325, 0.9987, 0.5381], ["Si", 0.1682, 0.1675, 0.5381], ["Si", 0.334, 0.5001, 0.539], ["Si", 0.4993, 0.8321, 0.5386], ["Si", 0.5013, 0.3348, 0.5389], ["Si", 0.6662, 0.6663, 0.5387], ["Si", 0.8329, 0.9987, 0.5374], ["Si", 0.6654, 0.1662, 0.5377], ["Si", 0.8339, 0.5013, 0.5393], ["Si", 0.0007, 0.8336, 0.5384], ["Si", 0.0013, 0.3344, 0.538], ["C", 0.1667, 0.5, 0.5247], ["C", 0.3333, 0.8333, 0.5247], ["C", 0.1667, 1.0, 0.5247], ["C", 0.3333, 0.3333, 0.5247], ["C", 0.5, 0.6667, 0.5247], ["C", 0.5, 0.1667, 0.5247], ["C", 0.6667, 0.5, 0.5247], ["C", 0.8333, 0.8333, 0.5247], ["C", 0.6667, 1.0, 0.5247], ["C", 0.8333, 0.3333, 0.5247], ["C", 0.0, 0.6667, 0.5247], ["C", 0.0, 0.1667, 0.5247], ["Si", 0.1667, 0.5, 0.4837], ["Si", 0.3333, 0.8333, 0.4837], ["Si", 0.1667, 1.0, 0.4837], ["Si", 0.3333, 0.3333, 0.4837], ["Si", 0.5, 0.6667, 0.4837], ["Si", 0.5, 0.1667, 0.4837], ["Si", 0.6667, 0.5, 0.4837], ["Si", 0.8333, 0.8333, 0.4837], ["Si", 0.6667, 1.0, 0.4837], ["Si", 0.8333, 0.3333, 0.4837], ["Si", 0.0, 0.6667, 0.4837], ["Si", 0.0, 0.1667, 0.4837], ["C", 0.1667, 0.6667, 0.4701], ["C", 0.3333, 0.0, 0.4701], ["C", 0.1667, 0.1667, 0.4701], ["C", 0.3333, 0.5, 0.4701], ["C", 0.5, 0.8333, 0.4701], ["C", 0.5, 0.3333, 0.4701], ["C", 0.6667, 0.6667, 0.4701], ["C", 0.8333, 0.0, 0.4701], ["C", 0.6667, 0.1667, 0.4701], ["C", 0.8333, 0.5, 0.4701], ["C", 0.0, 0.8333, 0.4701], ["C", 0.0, 0.3333, 0.4701], ["Si", 0.1667, 0.6667, 0.4292], ["Si", 0.3333, 0.0, 0.4292], ["Si", 0.1667, 0.1667, 0.4292], ["Si", 0.3333, 0.5, 0.4292], ["Si", 0.5, 0.8333, 0.4292], ["Si", 0.5, 0.3333, 0.4292], ["Si", 0.6667, 0.6667, 0.4292], ["Si", 0.8333, 0.0, 0.4292], ["Si", 0.6667, 0.1667, 0.4292], ["Si", 0.8333, 0.5, 0.4292], ["Si", 0.0, 0.8333, 0.4292], ["Si", 0.0, 0.3333, 0.4292], ["C", 1.0, 0.5, 0.4158], ["C", 0.1667, 0.8333, 0.4158], ["C", 0.0, 0.0, 0.4158], ["C", 0.1667, 0.3333, 0.4158], ["C", 0.3333, 0.6667, 0.4158], ["C", 0.3333, 0.1667, 0.4158], ["C", 0.5, 0.5, 0.4158], ["C", 0.6667, 0.8333, 0.4158], ["C", 0.5, 1.0, 0.4158], ["C", 0.6667, 0.3333, 0.4158], ["C", 0.8333, 0.6667, 0.4158], ["C", 0.8333, 0.1667, 0.4158], ["Si", 1.0, 0.5, 0.3748], ["Si", 0.1667, 0.8333, 0.3748], ["Si", 0.0, 0.0, 0.3748], ["Si", 0.1667, 0.3333, 0.3748], ["Si", 0.3333, 0.6667, 0.3748], ["Si", 0.3333, 0.1667, 0.3748], ["Si", 0.5, 0.5, 0.3748], ["Si", 0.6667, 0.8333, 0.3748], ["Si", 0.5, 1.0, 0.3748], ["Si", 0.6667, 0.3333, 0.3748], ["Si", 0.8333, 0.6667, 0.3748], ["Si", 0.8333, 0.1667, 0.3748], ["C", 0.1667, 0.6667, 0.3612], ["C", 0.3333, 0.0, 0.3612], ["C", 0.1667, 0.1667, 0.3612], ["C", 0.3333, 0.5, 0.3612], ["C", 0.5, 0.8333, 0.3612], ["C", 0.5, 0.3333, 0.3612], ["C", 0.6667, 0.6667, 0.3612], ["C", 0.8333, 0.0, 0.3612], ["C", 0.6667, 0.1667, 0.3612], ["C", 0.8333, 0.5, 0.3612], ["C", 0.0, 0.8333, 0.3612], ["C", 0.0, 0.3333, 0.3612], ["H", 0.1667, 0.6667, 0.338], ["H", 0.3333, 0.0, 0.338], ["H", 0.1667, 0.1667, 0.338], ["H", 0.3333, 0.5, 0.338], ["H", 0.5, 0.8333, 0.338], ["H", 0.5, 0.3333, 0.338], ["H", 0.6667, 0.6667, 0.338], ["H", 0.8333, 0.0, 0.338], ["H", 0.6667, 0.1667, 0.338], ["H", 0.8333, 0.5, 0.338], ["H", 0.0, 0.8333, 0.338], ["H", 0.0, 0.3333, 0.338], ["Si", 0.0025, 0.4952, 0.9995], ["Si", 0.1669, 0.8359, 0.9984], ["Si", 0.9965, 0.9964, 0.9993], ["Si", 0.16, 0.3206, 0.0009], ["Si", 0.3324, 0.6704, 0.0015], ["Si", 0.3376, 0.1698, 0.9995], ["Si", 0.4929, 0.5006, 0.9993], ["Si", 0.6629, 0.8347, 0.9995], ["Si", 0.502, 0.0036, 0.9988], ["Si", 0.6632, 0.3379, 0.0003], ["Si", 0.8314, 0.6653, 0.9983], ["Si", 0.8361, 0.1652, 0.9999], ["C", 0.1643, 0.6677, 0.0132], ["C", 0.3347, 0.0011, 0.0125], ["C", 0.1661, 0.1597, 0.0138], ["C", 0.327, 0.4978, 0.0133], ["C", 0.4999, 0.8365, 0.0138], ["C", 0.4983, 0.3372, 0.0139], ["C", 0.6644, 0.6664, 0.012], ["C", 0.8318, 0.9978, 0.0134], ["C", 0.6679, 0.17, 0.0125], ["C", 0.8352, 0.5008, 0.0123], ["C", 0.9978, 0.8311, 0.0125], ["C", 0.9995, 0.3304, 0.0142], ["Si", 0.1658, 0.6669, 0.0542], ["Si", 0.3335, 1.0, 0.0538], ["Si", 0.1665, 0.1648, 0.0544], ["Si", 0.3318, 0.4992, 0.0543], ["Si", 0.5002, 0.8344, 0.0545], ["Si", 0.4994, 0.3341, 0.0544], ["Si", 0.6665, 0.6666, 0.0537], ["Si", 0.8331, 0.9994, 0.0542], ["Si", 0.6668, 0.1672, 0.0539], ["Si", 0.8341, 0.5005, 0.0539], ["Si", 0.9995, 0.8327, 0.0538], ["Si", 0.9998, 0.3329, 0.0546], ["C", 0.1667, 0.5, 0.0679], ["C", 0.3333, 0.8333, 0.0679], ["C", 0.1667, 1.0, 0.0679], ["C", 0.3333, 0.3333, 0.0679], ["C", 0.5, 0.6667, 0.0679], ["C", 0.5, 0.1667, 0.0679], ["C", 0.6667, 0.5, 0.0679], ["C", 0.8333, 0.8333, 0.0679], ["C", 0.6667, 1.0, 0.0679], ["C", 0.8333, 0.3333, 0.0679], ["C", 0.0, 0.6667, 0.0679], ["C", 0.0, 0.1667, 0.0679], ["Si", 0.1667, 0.5, 0.1089], ["Si", 0.3333, 0.8333, 0.1089], ["Si", 0.1667, 1.0, 0.1089], ["Si", 0.3333, 0.3333, 0.1089], ["Si", 0.5, 0.6667, 0.1089], ["Si", 0.5, 0.1667, 0.1089], ["Si", 0.6667, 0.5, 0.1089], ["Si", 0.8333, 0.8333, 0.1089], ["Si", 0.6667, 1.0, 0.1089], ["Si", 0.8333, 0.3333, 0.1089], ["Si", 0.0, 0.6667, 0.1089], ["Si", 0.0, 0.1667, 0.1089], ["C", 0.1667, 0.6667, 0.1225], ["C", 0.3333, 0.0, 0.1225], ["C", 0.1667, 0.1667, 0.1225], ["C", 0.3333, 0.5, 0.1225], ["C", 0.5, 0.8333, 0.1225], ["C", 0.5, 0.3333, 0.1225], ["C", 0.6667, 0.6667, 0.1225], ["C", 0.8333, 0.0, 0.1225], ["C", 0.6667, 0.1667, 0.1225], ["C", 0.8333, 0.5, 0.1225], ["C", 0.0, 0.8333, 0.1225], ["C", 0.0, 0.3333, 0.1225], ["Si", 0.1667, 0.6667, 0.1634], ["Si", 0.3333, 0.0, 0.1634], ["Si", 0.1667, 0.1667, 0.1634], ["Si", 0.3333, 0.5, 0.1634], ["Si", 0.5, 0.8333, 0.1634], ["Si", 0.5, 0.3333, 0.1634], ["Si", 0.6667, 0.6667, 0.1634], ["Si", 0.8333, 0.0, 0.1634], ["Si", 0.6667, 0.1667, 0.1634], ["Si", 0.8333, 0.5, 0.1634], ["Si", 0.0, 0.8333, 0.1634], ["Si", 0.0, 0.3333, 0.1634], ["C", 1.0, 0.5, 0.1768], ["C", 0.1667, 0.8333, 0.1768], ["C", 0.0, 0.0, 0.1768], ["C", 0.1667, 0.3333, 0.1768], ["C", 0.3333, 0.6667, 0.1768], ["C", 0.3333, 0.1667, 0.1768], ["C", 0.5, 0.5, 0.1768], ["C", 0.6667, 0.8333, 0.1768], ["C", 0.5, 1.0, 0.1768], ["C", 0.6667, 0.3333, 0.1768], ["C", 0.8333, 0.6667, 0.1768], ["C", 0.8333, 0.1667, 0.1768], ["Si", 1.0, 0.5, 0.2178], ["Si", 0.1667, 0.8333, 0.2178], ["Si", 0.0, 0.0, 0.2178], ["Si", 0.1667, 0.3333, 0.2178], ["Si", 0.3333, 0.6667, 0.2178], ["Si", 0.3333, 0.1667, 0.2178], ["Si", 0.5, 0.5, 0.2178], ["Si", 0.6667, 0.8333, 0.2178], ["Si", 0.5, 1.0, 0.2178], ["Si", 0.6667, 0.3333, 0.2178], ["Si", 0.8333, 0.6667, 0.2178], ["Si", 0.8333, 0.1667, 0.2178], ["C", 0.1667, 0.6667, 0.2314], ["C", 0.3333, 0.0, 0.2314], ["C", 0.1667, 0.1667, 0.2314], ["C", 0.3333, 0.5, 0.2314], ["C", 0.5, 0.8333, 0.2314], ["C", 0.5, 0.3333, 0.2314], ["C", 0.6667, 0.6667, 0.2314], ["C", 0.8333, 0.0, 0.2314], ["C", 0.6667, 0.1667, 0.2314], ["C", 0.8333, 0.5, 0.2314], ["C", 0.0, 0.8333, 0.2314], ["C", 0.0, 0.3333, 0.2314], ["H", 0.1667, 0.6667, 0.2546], ["H", 0.3333, 0.0, 0.2546], ["H", 0.1667, 0.1667, 0.2546], ["H", 0.3333, 0.5, 0.2546], ["H", 0.5, 0.8333, 0.2546], ["H", 0.5, 0.3333, 0.2546], ["H", 0.6667, 0.6667, 0.2546], ["H", 0.8333, 0.0, 0.2546], ["H", 0.6667, 0.1667, 0.2546], ["H", 0.8333, 0.5, 0.2546], ["H", 0.0, 0.8333, 0.2546], ["H", 0.0, 0.3333, 0.2546], ["O", 0.196, 0.6199, 0.8032], ["O", 0.9879, 0.9866, 0.9634], ["Pr", 0.3732, 0.2986, 0.7919], ["O", 0.4545, 0.7381, 0.8511], ["Hf", 0.6031, 0.6899, 0.8639], ["O", 0.0258, 0.8515, 0.9068], ["O", 0.6407, 0.7185, 0.6917], ["O", 0.793, 0.8674, 0.8764], ["O", 0.6696, 0.8329, 0.6291], ["O", 0.6524, 0.3482, 0.965], ["O", 0.6959, 0.7551, 0.8209], ["O", 0.2046, 0.8214, 0.8444], ["O", 0.7995, 0.0801, 0.6804], ["O", 0.352, 0.5038, 0.678], ["O", 0.8881, 0.4121, 0.7007], ["Pr", 0.3442, 0.9094, 0.7261], ["Pr", 0.8352, 0.5341, 0.6618], ["O", 0.1473, 0.2873, 0.9661], ["O", 0.2943, 0.3423, 0.9067], ["Pr", 0.0567, 0.5196, 0.7361], ["O", 0.18, 0.9998, 0.7335], ["Pr", 0.0584, 0.3516, 0.8048], ["Pr", 0.6179, 0.1348, 0.6661], ["O", 0.9134, 0.9572, 0.7354], ["O", 0.0169, 0.8437, 0.8011], ["Pr", 0.4761, 0.8337, 0.9301], ["O", 0.364, 0.1745, 0.8356], ["O", 0.3404, 0.68, 0.6302], ["O", 0.8896, 0.3521, 0.7707], ["Pr", 0.8395, 0.1157, 0.8644], ["Pr", 0.4347, 0.5429, 0.7261], ["Pr", 0.6756, 0.9313, 0.72], ["Pr", 0.8917, 0.9254, 0.6645], ["Pr", 0.184, 0.0877, 0.9315], ["Pr", 0.7161, 0.2154, 0.9377], ["O", 0.6783, 0.9396, 0.7727], ["O", 0.8671, 0.1261, 0.8158], ["O", 0.4239, 0.7393, 0.7431], ["O", 0.166, 0.8419, 0.9628], ["O", 0.6535, 0.8393, 0.9638], ["O", 0.2267, 0.6603, 0.9068], ["O", 0.3735, 0.2952, 0.7369], ["Pr", 0.8996, 0.9725, 0.7874], ["O", 0.4889, 0.8485, 0.6783], ["O", 0.0937, 0.1188, 0.8679], ["Pr", 0.6723, 0.3526, 0.7313], ["O", 0.7794, 0.4422, 0.9092], ["O", 0.0099, 0.0236, 0.6259], ["O", 0.3392, 0.1557, 0.6261], ["Pr", 0.7378, 0.4, 0.8618], ["O", 0.8679, 0.6125, 0.8409], ["Hf", 0.1871, 0.8033, 0.7984], ["Pr", 0.2006, 0.6013, 0.8585], ["O", 0.6099, 0.338, 0.7851], ["O", 0.1248, 0.7512, 0.7547], ["O", 0.0152, 0.4857, 0.9638], ["Pr", 0.666, 0.1446, 0.7898], ["O", 0.8461, 0.1624, 0.9648], ["O", 0.1634, 0.8247, 0.628], ["O", 0.4065, 0.1755, 0.8946], ["O", 0.9487, 0.7644, 0.6912], ["O", 0.55, 0.4764, 0.8644], ["Pr", 0.4812, 0.7398, 0.7945], ["O", 0.1295, 0.1799, 0.6879], ["O", 0.8297, 0.6643, 0.9618], ["O", 0.6549, 0.1634, 0.8408], ["O", 0.4868, 0.9861, 0.628], ["O", 0.6321, 0.0436, 0.8982], ["O", 0.1894, 0.6921, 0.6906], ["Pr", 0.243, 0.4776, 0.9391], ["O", 0.9956, 0.4848, 0.6316], ["O", 0.394, 0.9398, 0.7918], ["O", 0.5047, 0.5138, 0.63], ["Hf", 0.3002, 0.8298, 0.6577], ["O", 0.4714, 0.5014, 0.9638], ["Pr", 0.8052, 0.8243, 0.9314], ["Hf", 0.9821, 0.8095, 0.7313], ["O", 0.8198, 0.6189, 0.748], ["O", 0.272, 0.3926, 0.8332], ["Hf", 0.5104, 0.6847, 0.6572], ["Pr", 0.3663, 0.2853, 0.6635], ["Pr", 0.5391, 0.4117, 0.9269], ["O", 0.6012, 0.3593, 0.6854], ["O", 0.5157, 0.0134, 0.9629], ["Pr", 0.0199, 0.6543, 0.9323], ["O", 0.3375, 0.6824, 0.9662], ["O", 0.1183, 0.1947, 0.7762], ["O", 0.3547, 0.184, 0.9641], ["O", 0.8375, 0.6927, 0.6288], ["Hf", 0.1575, 0.1796, 0.7307], ["Pr", 0.0015, 0.8615, 0.8571], ["Pr", 0.433, 0.027, 0.8615], ["O", 0.563, 0.6727, 0.9083], ["Hf", 0.3051, 0.277, 0.8648], ["O", 0.5017, 0.5436, 0.7786], ["Pr", 0.7474, 0.5905, 0.7961], ["Pr", 0.0985, 0.3909, 0.6698], ["O", 0.1751, 0.3313, 0.6293], ["O", 0.1737, 0.3921, 0.7286], ["O", 0.6804, 0.3246, 0.6298], ["O", 0.9757, 0.3753, 0.8554], ["O", 0.5923, 0.1037, 0.731], ["O", 0.3655, 0.0156, 0.6801]]}, "definitions": "The barrier for holes is the channel's valence edge less the insulator's, and that for electrons is the insulator's conduction edge less the channel's. By our own rule, the glass's valence edge passes over one filled level for every 20 anions, which in oxides usually puts it 0.2 to 0.7 eV under the highest, and with nitrogen can put it further. Its conduction edge passes over up to as many empty levels that are spread over fewer than ten atoms.", "notes_on_the_results": {"caveats": ["Half or more of this design's stacks partly crystallised, so its mean barriers aren't those of a wholly amorphous insulator."]}, "run_times": ["r²SCAN and HSE06 on the channel's crystal in our DFT code (8 atoms): 8 s on 16 vCPUs (Intel Xeon).", "melt, quench and vibrations of the glass with PET-MAD, 6 runs (91 atoms): 1,453 to 1,594 s each on 4 vCPUs (AMD EPYC).", "r²SCAN relaxation of the glass in our DFT code, 6 runs (91 atoms): 273 to 526 s each on 16 vCPUs (AMD EPYC, Intel Xeon).", "levels of the glass in our DFT code, once with HSE06 and twice with dielectric-dependent PBE0, 6 runs (91 atoms): 202 to 621 s each on 16 vCPUs (AMD EPYC, Intel Xeon).", "melt and quench of the insulator on the channel with PET-MAD, 10 runs (271 atoms): 1,224 to 1,669 s each on 16 vCPUs (AMD EPYC).", "r²SCAN relaxation of the stack in our DFT code, 10 runs (367 atoms): 248 to 739 s each on 16 vCPUs (AMD EPYC, Intel Xeon)."]}